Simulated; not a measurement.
{"formula": "AgCuHgSiSe4", "space_group": "I-4", "property": "point defect", "of": {"defect": "N on Se's site"}, "method": {"name": "r²SCAN supercell at one k-point, searched from several starting structures in PBEsol, corrected for its size, and set against HSE06's band edges", "program": "VASP 6.6.1, with our DFT code for the band edges and the permittivity, and pydefect 0.10.1 for the correction", "known_error": "Twenty-four acceptors' levels were 0.26 eV from measured ones on average, and mostly too deep; formation energies were 0.5 eV off for Schottky and Frenkel pairs, nearly all in halides, and a like calculation of neutral oxygen vacancies was 0.8 eV off."}, "notes": ["N₂ is taken as no richer than at 1000 K and 1 bar, and all else is at 0 K.", "The remaining notes are on the crystal's structure and ground state.", "r²SCAN puts Cu's and Ag's filled d levels too high, so such a compound's gap is typically 0.6 to 1.1 eV too narrow, and can close."], "caution": "Some of these results are doubtful; see the notes after them.", "structure": {"cell": {"a": 5.864, "c": 11.209}, "sites": [["Ag", "2a", 0, 0, 0], ["Cu", "2b", 0, 0, 0.5], ["Hg", "2c", 0, 0.5, 0.25], ["Si", "2d", 0, 0.5, 0.75], ["Se", "8g", 0.2034, 0.2641, 0.6251]], "relaxed_in": "r²SCAN", "starting_structure": "a calculated one from the Open Quantum Materials Database"}, "values": {"host_band_gap_eV": 0.85, "stable_charges": [0, -1], "transition_levels": [{"charges": "0/-1", "above_valence_band_eV": 0.05, "below_conduction_band_eV": 0.8, "kind": "probably a shallow acceptor"}], "formation_energy_with_fermi_level_at_valence_band_top_eV": {"+1": 3.85, "0": 3.63, "-1": 3.68}, "formation_energy_with_fermi_level_in_mid_gap_eV": 3.26, "growth_for_these_energies": {"favours_the_defect": "most", "chemical_potentials_from_elements_at_0_K_eV": {"N": -1.8, "Se": -0.48}, "in_equilibrium_with": ["the phases into which the crystal would decompose, in its place", "solid Ag₈SiSe₆ from Alexandria", "solid Hg₂SiSe₄ (structure by analogy)", "solid Cu₂HgSiSe₄ from the Materials Project", "solid Si₃N₄ from the Materials Project", "solid Cu₃SiSe₄ from OQMD"]}, "unpaired_electrons": {"0": 1, "-1": 0}}, "ground_state": {"method": "r²SCAN", "program": "our DFT code", "energy_above_hull_meV_per_atom": 8, "magnetic_order": "none"}, "notes_on_the_results": {"notes": ["Charges from +3 to −1 were calculated, in a supercell of 48 atoms whose images lie 10.8 Å apart. There, at one mean-value k-point, away from Γ, VASP relaxed twelve defect structures with PBEsol, and then, with r²SCAN, the best at each charge that the defect held. A relaxation stops, often at its first step in the second functional, once it is predicted to gain under 4 meV more in the first or 8 meV in the second, and that gain is counted. One that runs out of steps may have up to 50 meV left. The size correction (after Kumagai and Oba) uses a static permittivity of 11.9 to 18.4 by axis, from our DFT code's perturbation theory with r²SCAN. That functional gives this crystal a direct gap of only 0.17 eV, so the permittivity is a rough one, from a coarse k-mesh that avoids the points of high symmetry.", "Aligned by the mean electrostatic potential, HSE06's valence-band top lies 0.51 eV below r²SCAN's, and its conduction-band bottom 0.17 eV above r²SCAN's, whose gap is 0.17 eV with the supercell's settings. These values leave out spin–orbit coupling, which narrows the ground state's gap by 0.04 eV. Unless it is said below, a deep level stays put while those edges move, so its depth changes by that edge's shift.", "No positive state was found to be stable in the gap (though the crossing (+1/0) lies only 0.22 eV inside the valence band). At a charge of 0 the hole has a wide orbital made of the band's own states, so that hole's energy is counted from the valence-band top, and moves with it from r²SCAN to HSE06.", "At a charge of −1, it has 1 Si at 1.68 Å, 1 Cu at 1.94 Å, 1 Ag at 2.24 Å and 1 Hg at 2.28 Å, where Se had 1 Si at 2.30 Å, 1 Cu at 2.41 Å, 1 Ag at 2.63 Å and 1 Hg at 2.72 Å, and lies 0.3 Å off the site. At a charge of 0, with one unpaired electron, it has 1 Si at 1.69 Å, 1 Cu at 1.93 Å, 1 Ag at 2.24 Å and 1 Hg at 2.29 Å, where Se had 1 Si at 2.30 Å, 1 Cu at 2.41 Å, 1 Ag at 2.63 Å and 1 Hg at 2.72 Å, and lies 0.3 Å off the site.", "At a charge of +1 it or the atoms near it can rearrange, but the best such structure that was found misses being stable by 0.22 eV where it comes nearest: it has 1 Si at 1.70 Å, 1 Cu at 1.92 Å and 1 Ag at 2.25 Å, where Se had 1 Si at 2.30 Å, 1 Cu at 2.41 Å, 1 Ag at 2.63 Å and 1 Hg at 2.72 Å (of which 1 Hg is now 4.12 Å away), and lies 1.0 Å off the site, and one Hg atom has moved 0.8 Å towards the defect's site.", "These energies put the crystal 8 meV per atom above its competing phases of other formulas, which is within the functional's error, so it is taken as level with them, which narrows the chemical potentials' range or fixes them.", "These numbers aren't settled, and are only for information. With the Fermi level at the valence-band top, the formation energy came out at 4.09 eV at a charge of +2.", "With the Fermi level at the valence-band top, the formation energy is 4.58 eV at a charge of +3. By these runs that charge is never stable, and in a larger cell the defect may not keep it.", "The level (0/−1) is probably shallow, since nearly all of its depth is the correction for the cell's size. Only the nearest neighbours are listed, so longer bonds may be left out."]}, "run_times": {"this_property": ["Our DFT code, r²SCAN single point (8 atoms, 4×4×4 k-mesh): 10 s on 4 vCPUs (AMD EPYC).", "Our DFT code, HSE06 single point with band energies, 2 runs (8 atoms, 75 k-points): 58 s (bands at 2 k-points) and 87 s (bands at 3 k-points) on 16 vCPUs (AMD EPYC).", "Our DFT code, HSE06 single point (8 atoms, 75 k-points): 43 s on 16 vCPUs (AMD EPYC).", "Our DFT code, r²SCAN single point with band energies (8 atoms, 5×5×5 k-mesh, bands at 4 k-points): 13 s on 4 vCPUs (AMD EPYC).", "Our DFT code, r²SCAN DFPT permittivity and Born charges with their ground state (8 atoms, 4×4×4 k-mesh): 3.9 min on 16 vCPUs (AMD EPYC).", "Our DFT code, r²SCAN DFPT Γ-point phonons with their ground state (8 atoms, 4×4×4 k-mesh): 9.1 min on 16 vCPUs (AMD EPYC).", "pydefect, finite-size charge corrections, 13 runs: 2 to 4 s each on 4 vCPUs, summing to 34 s.", "Its runs, timed or not, include those on the perfect crystal, and any on an element, but not those behind its hull of competing phases."]}}